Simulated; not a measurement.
{"formula": "Ba2AuBi2", "space_group": "C2/m", "property": "relaxed structure and formation energy", "method": {"name": "r²SCAN+rVV10", "program": "dft"}, "notes": ["A learned potential took the relaxation's first steps, and DFT finished it. No distortion of lower symmetry was looked for, except any that an order of spins or orbitals brings, so the crystal may be unstable against one.", "The values with spin–orbit coupling rest on a further run, with no atom moved. All the others leave it out.", "The hull is built from a list of measured and predicted phases of these elements, in the same method. Most of those were relaxed by a learned potential and then loosely by DFT, which in a few left the potential's cell as it was.", "In our tests the cohesive energies of 22 transition metals missed by 0.4 eV per atom on average, and a compound carries its elements' errors in proportion.", "Without spin–orbit coupling, which lowers free atoms of Tl, Pb, Bi and Po, the cohesive energy is too high.", "The states at the Fermi level are averaged over about 0.1 eV.", "A label such as Ba1 counts that element's sites, in the structure's order.", "The formation energy is relative to bcc Ba, fcc Au and rhombohedral Bi.", "Our list of phases has no other structure of this formula, so none was compared."], "structure": {"cell": {"a": 12.693, "b": 4.84, "c": 12.647, "beta": 112.06}, "sites": [["Ba", "4i", 0.0715, 0, 0.3968], ["Ba", "4i", 0.3119, 0, 0.8508], ["Au", "4i", 0.422, 0, 0.1901], ["Bi", "4i", 0.0642, 0, 0.92], ["Bi", "4i", 0.3348, 0, 0.3645]], "relaxed_in": "r²SCAN+rVV10", "before_relaxation": {"source": "a calculated one from the Alexandria database", "space_group": "C2/m", "cell": {"a": 12.948, "b": 4.9, "c": 12.886, "beta": 112.18}, "sites": [["Ba", "4i", 0.0733, 0, 0.396], ["Ba", "4i", 0.3106, 0, 0.8509], ["Au", "4i", 0.4228, 0, 0.1917], ["Bi", "4i", 0.0618, 0, 0.9187], ["Bi", "4i", 0.3367, 0, 0.3653]]}}, "values": {"formation_energy_eV_per_atom": -0.933, "energy_above_hull_meV_per_atom": 60, "cohesive_energy_eV_per_atom": 3.6, "band_gap_eV": 0.0, "states_at_fermi_level_per_eV_per_atom": 0.07, "unenhanced_sommerfeld_coefficient_mJ_per_K2_per_mol_of_atoms": 0.17, "density_g_per_cm3": 8.21, "volume_Å3_per_atom": 36.0, "magnetic_order": "none", "formation_energy_with_spin_orbit_eV_per_atom": -0.923, "band_gap_with_spin_orbit_eV": 0.0, "states_at_fermi_level_with_spin_orbit_per_eV_per_atom": 0.08, "dimensions_of_bonding": 3, "is_polar": false, "nearest_neighbours_Å": {"Au–Bi": 2.81, "Ba–Bi": 3.52}, "neighbours": {"Ba1": "6 Bi at 3.52 to 3.76 Å, 2 Au at 3.54 Å and 1 Ba at 3.70 Å", "Ba2": "7 Bi at 3.57 to 3.84 Å and 4 Au (1 at 3.60, 2 at 3.71 and 1 at 3.98 Å)", "Au": "3 Bi (1 at 2.81 and 2 at 2.83 Å) and 6 Ba at 3.54 to 3.98 Å", "Bi1": "2 Au at 2.83 Å, 1 Bi at 3.04 Å and 6 Ba at 3.57 to 3.84 Å", "Bi2": "1 Au at 2.81 Å and 7 Ba at 3.52 to 3.76 Å"}, "lowest_mixture_of_other_formulas": [{"formula": "BaAuBi", "space_group": "P6_3/mmc", "share_of_atoms": 0.6, "formation_energy_eV_per_atom": -0.918}, {"formula": "Ba11Bi10", "space_group": "Immm", "share_of_atoms": 0.323, "formation_energy_eV_per_atom": -1.142, "structure_is_by_analogy": true}, {"formula": "Ba2Bi3", "space_group": "Immm", "share_of_atoms": 0.077, "formation_energy_eV_per_atom": -0.952, "structure_is_from": "the Materials Project"}], "energy_above_that_mixture_meV_per_atom": 60}, "notes_on_the_results": {"notes": ["No moments survive from a start with parallel spins.", "It has no gap, as the valence and conduction bands overlap, by at least 0.60 eV.", "With spin–orbit coupling it has no gap, as the valence and conduction bands overlap by at least 0.25 eV. Without it there is none, as they overlap by at least 0.60 eV. The two overlaps come from different k-points, so a change in them needn't all be the coupling's."], "on_the_method": {"known_error": "On compounds with a large volume per atom in our tests, it missed measured formation enthalpies by 0.06 eV per atom and volumes by 1.7% on average. Its competing phases and elements may have used any of our builds. Put on one zero, their energies agreed within 0.13 meV per atom in nine of ten, but about one magnetic run in fifty ended in another state."}}, "run_times": {"relaxation_and_ground_state": ["The learned potential PET-MAD, first guess at the structure, which DFT may not use (10 atoms): 12 s on 4 vCPUs (AMD EPYC).", "r²SCAN+rVV10 single point (10 atoms, 30 k-points, spin-polarised): 22 s on 4 vCPUs (AMD EPYC).", "r²SCAN+rVV10 single point, 2 runs (10 atoms, 120 k-points, light settings): 7 s and 9 s (spin-polarised) on 16 vCPUs (AMD EPYC).", "r²SCAN+rVV10 relaxation, 2 runs (10 atoms): 23 s (120 k-points, 8 steps) and 24 s (240 k-points, 4 steps) on 16 vCPUs (AMD EPYC).", "r²SCAN+rVV10 single point with band energies, 3 runs (10 atoms, 128 k-points): from 11 s (bands at 48 k-points) to 24 s (bands at 218 k-points) on 16 vCPUs (AMD EPYC), summing to 46 s.", "r²SCAN+rVV10 single point with density of states (10 atoms, 54 k-points, 432-point k-mesh for the density of states): 17 s on 16 vCPUs (AMD EPYC).", "r²SCAN+rVV10+SOC single point with density of states (10 atoms, 54 k-points, 432-point k-mesh for the density of states): 44 s on 16 vCPUs (AMD EPYC).", "r²SCAN+rVV10+SOC single point with band energies (10 atoms, 54 k-points, bands at 12 k-points): 19 s on 16 vCPUs (AMD EPYC).", "Together these used 53 vCPU-minutes."]}}